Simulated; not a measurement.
{"property": "capture of carriers at a defect's level", "host": "Hf₀.₅Zr₀.₅O₂ in hafnia's polar orthorhombic form, with Hf and Zr in alternate (001) planes", "formula": "HfZrO4", "space_group": "Pc", "defect": "Sc on a site of Hf next to Ta on a site of Hf", "symbol": "Sc_Hf–Ta_Hf", "level": "(-2/-3)", "method": "Every value is calculated by DFT, and not measured, in our plane-wave PAW DFT code. Each is under its method's name: the screened hybrid HSE06; DD-r²SCAN, which is r²SCAN with a share of 1/ε∞ = 0.205 of unscreened exact exchange; the middle-range hybrid HISS; or plain r²SCAN, whose gap is too narrow. The cell has 144 sites, on r²SCAN's lattice, with one mean-value k-point and smooth cutoffs centred on 510 eV (HSE06 and HISS) and 540 eV (DD-r²SCAN and r²SCAN). Each charge's start came from a search of many sites, shapes and spins in r²SCAN and HSE06, on an earlier build. HSE06 relaxed those starts. To find two states that a downhill path joins, one charge's structure is then given the other charge and relaxed. Each method relaxed both states at those spins, and followed each along the line through the minima, with closed shells kept unpolarised. Lower electronic states were searched for at both minima's structures, and not at the other points. The points take a looser SCF tolerance than the default, which moved a test's energy by under 0.2 meV. Where the carrier leaves its orbital on the defect, the difference of the two curves is extended as a straight line. Levels have Kumagai and Oba's correction (Phys. Rev. B 89, 195205), and count from that method's own band edges. The ions beyond the cell are added, as a second vibration that a point charge displaces, to the relaxation energies, Huang–Rhys factors, light, barriers and cross-sections. Cross-sections follow Alkauskas, Yan and Van de Walle (Phys. Rev. B 90, 075202), on each method's anharmonic curves. All take HSE06's electron–phonon coupling with the bands within 26 meV of the edge, uncorrected for the cell's charge, and a point charge's Sommerfeld factor at HSE06's harmonic mean mass. That analysis is by our own code. There is no spin–orbit coupling, dispersion term, vibrational entropy or narrowing of the gap by vibrations.", "lab_check": {"result": "This kind missed most of the marks that were set before it was compared with measurements. Only its levels passed. The figures are HSE06's, mostly for Si, Ge and GaN, and no gate oxide or silicon nitride was checked.", "levels": "Passed in HSE06 and DD-r²SCAN, and missed in the other two. 55 of 57 were found, and missed by 0.13 eV on average (10% of the gap), and by up to 0.67. DD-r²SCAN's missed by 0.13, HISS's by 0.18 and r²SCAN's by 0.28. Differences within a host missed by 0.14 eV, which is 90% of their mean size, though those over 0.2 eV had the right sign in 93% of pairs. The only three in oxides (Ga₂O₃ and ZnO) were all about 0.4 eV too shallow (34 to 71% of their depth). HSE06's gaps of GaN and AlN are 8% too narrow, and the other hybrids' 5 to 16% too wide. Oxides' gaps may be further off.", "relaxation_energies": "Missed. 20 were too large by 0.17 eV on average (53% of the measured mean), as an offset and not a factor, and the other hybrids' were larger still. In GaN about 0.07 eV of that comes from how the measured ones are defined. Changes within a host were good to 28%, and those over 0.1 eV had the right sign in 96% of pairs. Ten phonon energies were 37% too low, largely as they leave out the ions beyond the cell.", "light": "Missed. All 16 energies were too low, by 0.45 eV on average (17%; DD-r²SCAN's missed by 12% and HISS's by 11%) and by up to 1.3 in ZnO, though changes over 0.2 eV within a host all had the right sign. Ten widths in GaN were within 11% on average, but their order was unreliable.", "cross_sections": "Missed badly. 30 of 44 got a value. The 16 that release under three times their relaxation energy were off by a median factor of 10, and by up to 10⁵. The other 14 were off by a median factor of about 6,000, and by up to 10¹⁰ or more, nearly all too low, as were all 7 at attractive centres.", "barriers": "Missed. The cross-sections' own had a value for only 11, which missed by 0.02 eV on average, or as much as their size. Of the 16 classical barriers on the curves, 8 were under 0.1 eV, and the rest were 0.12 to 2.3 eV. So a high barrier or a small cross-section here doesn't show that the real capture is slow."}, "known_error": "A random sample, of 69 levels of 25 defects, was repeated in HSE06 in a cell about twice as large, at one k-point. In gaps over 2 eV the levels moved by 0.3% of the gap on average, the relaxation energies by 1.5% of their mean and the barriers by 5% of theirs. In narrower gaps those were 1.3%, 7% and 27%, the last mostly in a few cases. Cross-sections typically moved under twofold, but at worst by over 10⁵ (in Ge). By the later, fuller set of those repeats, about one in nine distances between the minima, and one in seven Huang–Rhys factors, moved by 10% or more. Searching 26 crossings in all coordinates changed their barriers by about 20% of their mean, and lowered 5 by over 0.1 eV. In a small cell, VASP's HSE06 repeated 172 sums of the two relaxation energies to 0.3% of their mean in the wider gaps, and to 0.5% in the narrower. In one more it ended in another electronic state, and was 55% higher. A barrier that rests on an extended curve is rough. Searching 61 defects again, with three times the random moves, found a lower state at 7 of their 183 stable charges (4%).", "definitions": "Q is the mass-weighted distance along the straight line from the higher charge's minimum (x = 0) to the lower's (x = 1). A charge's relaxation energy is its energy at the other's structure above its own minimum. Its phonon energy is from the cell's curvature along Q about that minimum, and its Huang–Rhys factor counts the phonons in its relaxation. A barrier on the curves is the least classical energy at which the two states meet, with the carrier at its band's edge. Tunnelling or a crossing off the line can make a real activation energy far lower, and a repulsive centre's field adds to it. Marcus's is (released − λ)²/4λ, for the mean relaxation energy λ, where the two are within twofold. A capture is inverted if it releases more than the final charge's relaxation energy. Light's energies are vertical ones, between the level and that band's edge. They're given where they lie in the gap and both charges keep the carrier on the defect, and don't show that it glows. A width is at half height, for a Gaussian. It takes one vibration along the line for all those in the cell, and so is narrower than they would give wherever soft and stiff ones both take part. A cross-section is for direct capture by many phonons alone, into one final structure, and is the coefficient over √(3kT/m), with the density-of-states mass. It leaves out capture through excited or hydrogen-like states, other vibrations, Auger capture and light, so a real one can be far larger. The carrier is taken to be in its band, though many oxides trap holes by themselves. A host's atom between the sites, with an empty site beside it, has sometimes just swung aside by about 1 Å, with its bonds whole. A small v is a vacancy.", "notes_with_values_in_HSE06_unless_they_name_another_method": ["In this host HSE06 traps a hole with no defect, about 0.35 eV from its band's edge. So a defect binds one only by as much as its level is deeper than that.", "Some of these results are doubtful; see the notes after them."], "band_gap_eV": {"HSE06": 5.62, "DD-r²SCAN": 6.33, "HISS": 6.49, "r²SCAN": 4.47}, "level_above_valence_band_eV": {"HSE06": 5.24, "DD-r²SCAN": 5.74, "HISS": 6.14, "r²SCAN": 4.44}, "distance_between_the_minima_u½Å": {"HSE06": 8.65, "DD-r²SCAN": 8.62, "HISS": 8.41, "r²SCAN": 8.66}, "longest_move_of_an_atom_Å": {"HSE06": 0.54, "DD-r²SCAN": 0.54, "HISS": 0.54, "r²SCAN": 0.55}, "part_of_each_relaxation_energy_from_ions_beyond_the_cell_eV": 0.29, "states": [{"charge": -2, "net_spin_μB": 2, "structure_in_HSE06": "One Sc lies on a 7-fold site of Hf, with 7 O at 2.08 to 2.24 Å. One Ta lies on a 7-fold site of Hf, with 7 O at 2.11 to 2.32 Å. Those two atoms are 3.47 Å apart.", "relaxation_energy_eV": {"HSE06": 1.55, "DD-r²SCAN": 1.63, "HISS": 1.74, "r²SCAN": 1.49}, "phonon_energy_meV": {"HSE06": 21, "DD-r²SCAN": 22, "HISS": 22, "r²SCAN": 21}, "Huang_Rhys_factor": {"HSE06": 63.0, "DD-r²SCAN": 65.0, "HISS": 68.0, "r²SCAN": 60.0}}, {"charge": -3, "net_spin_μB": 1, "structure_in_HSE06": "One Sc lies on a 7-fold site of Hf, with 7 O at 2.07 to 2.36 Å. One Ta lies 0.51 Å from a 7-fold site of Hf, with 6 O at 2.07 to 2.39 Å. Those two atoms are 3.40 Å apart. Of the host's other atoms, these have drawn together: Zr–O from 3.23 to 2.47 Å.", "relaxation_is_a_rough_one_from_an_extended_curve_in": "HSE06, DD-r²SCAN, HISS and r²SCAN", "relaxation_energy_eV": {"HSE06": 1.85, "DD-r²SCAN": 1.15, "HISS": 1.15, "r²SCAN": 1.51}, "phonon_energy_meV": {"HSE06": 22, "DD-r²SCAN": 23, "HISS": 23, "r²SCAN": 22}, "Huang_Rhys_factor": {"HSE06": 74.0, "DD-r²SCAN": 42.0, "HISS": 41.0, "r²SCAN": 60.0}}], "electron_capture": {"reaction": "Sc_Hf–Ta_Hf(-2) + e⁻ → Sc_Hf–Ta_Hf(-3)", "centre": "repulsive", "energy_released_eV": {"HSE06": 0.38, "DD-r²SCAN": 0.59, "HISS": 0.36, "r²SCAN": 0.02}, "barrier_rests_on_an_extended_curve_in": "HSE06, DD-r²SCAN and HISS", "barrier_on_the_curves_eV": {"DD-r²SCAN": "0.2 to 0.4, by where the extension begins"}, "Marcus's_barrier_eV": {"HSE06": 0.26, "DD-r²SCAN": 0.12, "HISS": 0.2, "r²SCAN": 0.36}, "absorbed_light_that_frees_the_carrier_eV": {"HSE06": 1.93, "DD-r²SCAN": 2.22, "HISS": 2.1, "r²SCAN": 1.51}, "direct_multiphonon_cross_section_at_300_K_cm²": {"HSE06": 2.6e-24, "HISS": 1e-22, "r²SCAN": "under 1e-24"}, "its_range_among_the_hybrids_in_decades": 1.6, "in_HSE06": {"coupling_eV_per_u½Å": 0.031, "coupling_taken_at": "Sc_Hf–Ta_Hf(-3)", "Sommerfeld_factor_at_300_K": 0.0004, "coefficient_at_300_K_cm³_per_s": 2.3e-17, "cross_section_cm²": {"150 K": "under 1e-24", "450 K": 1.3e-21}}}, "hole_capture": {"reaction": "Sc_Hf–Ta_Hf(-3) + h⁺ → Sc_Hf–Ta_Hf(-2)", "centre": "attractive", "energy_released_eV": {"HSE06": 5.24, "DD-r²SCAN": 5.74, "HISS": 6.14, "r²SCAN": 4.44}, "barrier_on_the_curves_eV": {"HSE06": "over 2.5", "DD-r²SCAN": "over 2.5", "HISS": "over 2.5", "r²SCAN": "over 2.5"}, "Marcus's_barrier_eV": {"HSE06": 1.84, "DD-r²SCAN": "over 2.5", "HISS": "over 2.5", "r²SCAN": 1.44}, "emitted_light_eV": {"HSE06": 3.69, "DD-r²SCAN": 4.11, "HISS": 4.4, "r²SCAN": 2.95}, "its_width_at_0_K_eV": {"HSE06": 0.45, "DD-r²SCAN": 0.46, "HISS": 0.47, "r²SCAN": 0.44}, "doubts_on_the_cross_section": "In HSE06 the capture releases over three times its relaxation energy, where one vibration gives far too little, and other routes usually take over. The coupling along the line is very weak, as it is where symmetry forbids it, so other vibrations, or a band just past the edge, may carry the capture. An attractive centre often captures much faster through its hydrogen-like states.", "direct_multiphonon_cross_section_at_300_K_cm²": {"HSE06": "under 1e-24", "DD-r²SCAN": "under 1e-24", "HISS": "under 1e-24", "r²SCAN": "under 1e-24"}, "in_HSE06": {"coupling_eV_per_u½Å": 0.0027, "coupling_taken_at": "Sc_Hf–Ta_Hf(-3)", "Sommerfeld_factor_at_300_K": 27.0}}, "agreement_between_methods": {"the_level_lies": {"in the gap's upper half": "HSE06, DD-r²SCAN, HISS and r²SCAN"}, "the_lower_barrier_on_the_curves_is": {"the electron's": "HSE06, HISS and r²SCAN"}, "the_electron's_capture_is": {"not inverted": "HSE06, DD-r²SCAN, HISS and r²SCAN"}, "the_hole's_capture_is": {"inverted": "HSE06, DD-r²SCAN, HISS and r²SCAN"}, "range_of_λ_among_the_hybrids_as_percent_of_its_mean": 20}, "atoms_in_HSE06": {"orbital_that_takes_the_carrier": "By Löwdin's projections at x = 0.6 and one k-point, which can make like atoms differ, it has 28% on Zr1 (mostly d), 28% on Ta1 (mostly d) and 9% on Hf1 (mostly d), and 9% on the half of the atoms that is furthest from the defect.", "bonds_and_near_distances_that_change_most_Å_from_-2_to_-3": ["O12–Ta1 2.318 → 2.993", "Zr2–O9 3.096 → 2.467", "Hf1–O14 2.135 → 2.359", "O6–Ta1 2.164 → 2.386", "Hf1–O13 2.273 → 2.453", "O5–Sc1 2.217 → 2.359"], "columns": "atom | place at x = 0, in Å from the defect's middle | move to x = 1, in Å | moments at x = 0 and 1, in μB | Bader charges likewise", "nearest_atoms": ["Sc1 | 1.29 1.16 -0.01 | 0.01 -0.02 0.00 | 0.02 0.01 | 2.18 2.18", "Ta1 | -1.29 -1.16 0.01 | 0.37 -0.27 0.14 | 1.31 0.61 | 2.28 1.97", "O1 | 0.39 2.88 -0.74 | -0.02 -0.06 -0.03 | 0.00 0.00 | -1.38 -1.38", "O2 | -0.80 -2.21 1.76 | -0.18 0.12 0.36 | 0.02 0.03 | -1.36 -1.36", "O3 | -2.26 -2.90 -0.73 | 0.04 0.04 0.12 | 0.04 0.03 | -1.37 -1.37", "O4 | -0.13 0.22 1.30 | -0.03 0.01 -0.04 | 0.04 0.02 | -1.38 -1.38", "O5 | -0.24 0.20 -1.29 | -0.07 -0.21 0.00 | 0.05 0.02 | -1.39 -1.39", "O6 | -2.79 -0.23 1.27 | 0.05 -0.03 -0.09 | 0.04 0.01 | -1.38 -1.37", "O7 | 3.03 2.19 -0.78 | 0.00 0.00 0.00 | 0.00 0.00 | -1.38 -1.38", "O8 | 1.83 2.17 1.84 | -0.01 -0.01 -0.01 | 0.00 0.00 | -1.36 -1.36", "O9 | 0.40 -2.27 -0.81 | -0.20 -0.24 -0.45 | 0.04 0.04 | -1.37 -1.38", "O10 | 2.39 -0.25 -1.30 | -0.04 0.01 -0.04 | 0.00 0.00 | -1.40 -1.41", "O11 | 2.54 -0.21 1.25 | 0.03 0.03 -0.02 | 0.00 0.00 | -1.38 -1.39", "O12 | -2.94 -0.18 -1.29 | -0.14 0.12 -0.12 | 0.03 0.00 | -1.38 -1.34", "Zr1 | 0.94 -1.18 2.48 | -0.01 -0.03 -0.03 | 0.05 0.01 | 2.71 2.49", "Zr2 | -1.67 -3.84 -2.50 | 0.10 0.08 0.06 | 0.03 0.01 | 2.72 2.73", "Zr3 | -1.67 -3.87 2.53 | -0.05 -0.04 0.05 | 0.02 0.02 | 2.72 2.71", "Hf1 | 1.29 -3.90 -0.02 | -0.08 0.20 0.12 | 0.02 0.10 | 2.76 2.57", "O13 | -0.30 -4.92 -1.28 | -0.05 -0.08 0.01 | 0.00 0.00 | -1.39 -1.37", "O14 | 2.33 -5.26 -1.29 | -0.01 0.04 -0.02 | 0.00 0.00 | -1.39 -1.40", "Zr4 | 3.58 -3.87 2.51 | 0.02 -0.01 -0.01 | 0.00 0.00 | 2.73 2.71"]}, "curves_in_HSE06": {"columns": "x | Q in u½Å | the cell's energy in eV above its own minimum, of Sc_Hf–Ta_Hf(-2) | of Sc_Hf–Ta_Hf(-3). Brackets mark a point that the curve leaves out, as one charge's electrons are changing their state there or before it, and a dash one that wasn't obtained.", "points": ["-0.64 | -5.57 | 2.632 | (3.189)", "-0.49 | -4.27 | 1.424 | (1.993)", "-0.34 | -2.94 | 0.617 | (1.196)", "-0.23 | -1.99 | 0.264 | (0.848)", "0.00 | 0.00 | 0.000 | (0.588)", "0.20 | 1.73 | 0.129 | (0.689)", "0.40 | 3.46 | 0.334 | (0.726)", "0.60 | 5.19 | 0.497 | 0.485", "0.80 | 6.92 | 0.760 | 0.153", "1.00 | 8.65 | 1.263 | 0.000", "1.20 | 10.40 | 2.126 | 0.208", "1.34 | 11.55 | 2.953 | 0.622", "1.49 | 12.88 | 4.189 | 1.422", "1.64 | 14.20 | 5.781 | 2.625"]}, "host_crystal": {"primitive_cell_Å": ["0.0000 5.0511 0.0000", "-0.0077 0.0000 5.0781", "5.2654 0.0000 -0.0080"], "supercell_matrix": [[-2, 1, -1], [1, -2, -1], [-1, -2, 1]], "nearest_image_Å": 12.5, "means_over_directions_in_r²SCAN": {"optical_permittivity": 4.88, "static_permittivity": 23.6, "mean_longitudinal_optical_phonon_meV": 83}, "masses_of_one_band_and_valley_in_HSE06": {"electron": {"density_of_states": 1.8, "harmonic_mean": 1.8}, "hole": {"density_of_states": 2.5, "harmonic_mean": 1.7}}}, "notes_on_the_results": {"notes_with_values_in_HSE06_unless_they_name_another_method": ["This Sc_Hf–Ta_Hf(-2) lies 0.07 eV above the lowest that was found at that charge, and so is metastable. The level between the two charges' lowest states is at 5.31 eV from the valence band's edge.", "Sc_Hf–Ta_Hf(-2) is never the lowest charge (a negative U), by at least 0.01 eV: -1 and -4 are equal at 5.23 eV from the valence band's edge.", "Sc_Hf–Ta_Hf(-3) is never the lowest charge (a negative U), by at least 0.09 eV: -1 and -4 are equal at 5.23 eV from the valence band's edge.", "In the search for starts this pair at -2 and -3 lay above its separated parts at every Fermi level, so there it isn't bound, and would last only while they can't move."]}, "run_times": ["HSE06 relaxation and search for lower electronic states in our DFT code, 4 runs (144 atoms): 33 to 53 s each on one H100.", "HSE06 in our DFT code: both charges' relaxations, the points of both curves, and the searches for lower electronic states (144 atoms): 407 s on one H100.", "HSE06 relaxation of the perfect supercell, and band edges in the primitive cell, in our DFT code (144 atoms): 24 s on one H200.", "HSE06 electron–phonon couplings with the band edges in our DFT code (144 atoms): 113 s on one H100.", "DD-r²SCAN in our DFT code: both charges' relaxations, the points of both curves, and the searches for lower electronic states (144 atoms): 445 s on one H100.", "DD-r²SCAN relaxation of the perfect supercell, and band edges in the primitive cell, in our DFT code (144 atoms): 24 s on one H200.", "HISS in our DFT code: both charges' relaxations, the points of both curves, and the searches for lower electronic states (144 atoms): 582 s on one H100.", "HISS relaxation of the perfect supercell, and band edges in the primitive cell, in our DFT code (144 atoms): 34 s on one H200.", "r²SCAN in our DFT code: both charges' relaxations, the points of both curves, and the searches for lower electronic states (144 atoms): 2,046 s on 32 vCPUs (Intel Xeon 6975P-C).", "r²SCAN relaxation of the perfect supercell, and band edges in the primitive cell, in our DFT code (144 atoms): 17 s on 32 vCPUs (AMD EPYC)."]}